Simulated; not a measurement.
{"formula": "Li4Cr3(CO3)6", "space_group": "P-1", "property": "magnetic ground state among collinear orders", "method": {"name": "r²SCAN+U (U = 1 eV on Cr)", "program": "dft", "known_error": "On oxides and halides with a U in our tests, it told rightly whether a magnet has a net moment or is an antiferromagnet in 158 of 184, missed measured ordered moments by 0.3 μB on average, and gave an order to 10 of 11 that really have none. Its competing phases and elements may have used any of our builds. Put on one zero, their energies agreed within 0.13 meV per atom in nine of ten, but about one magnetic run in fifty ended in another state."}, "notes": ["The moments are spins alone, and a site's is that within a sphere whose radius is about 0.4 of its atom's shortest bond.", "A label such as Cr1 counts that element's sites, in the structure's order.", "In our tests on oxides, the gap in r²SCAN with a U missed measured ones by 0.5 eV on average, and was about as often too wide as too narrow."], "caution": "Some of these results are doubtful; see the notes after them.", "values": {"magnetic_order": "ferromagnetic", "kind_of_order_is_decided_in_this_method": false, "net_moment_μB_per_formula_unit": 10.0, "magnetisation_T": 0.38, "site_moments_μB": {"Cr1": 3.1, "Cr2": 2.44}, "list_of_orders": [{"order": "parallel spins", "energy_meV_per_magnetic_atom": 0}, {"order": "spins opposed in none of the Cr1–Cr2 pairs at 4.68 Å, none of the Cr2–Cr2 pairs at 4.73 Å and all of the Cr1–Cr1 pairs at 5.60 Å", "energy_meV_per_magnetic_atom": 0.3}, {"order": "spins opposed in none of the Cr1–Cr2 pairs at 4.68 Å, all of the Cr2–Cr2 pairs at 4.73 Å and none of the Cr1–Cr1 pairs at 5.60 Å", "energy_meV_per_magnetic_atom": 1.0}, {"order": "spins opposed in all of the Cr1–Cr2 pairs at 4.68 Å, none of the Cr2–Cr2 pairs at 4.73 Å and all of the Cr1–Cr1 pairs at 5.60 Å", "energy_meV_per_magnetic_atom": 1.9}]}, "structure": {"cell": {"a": 4.702, "b": 6.581, "c": 12.082, "alpha": 102.73, "beta": 83.81, "gamma": 123.4}, "sites": [["Li", "2i", 0.2003, 0.56, 0.9194], ["Li", "2i", 0.4954, 0.7744, 0.3881], ["Cr", "1a", 0, 0, 0], ["Cr", "2i", 0.3573, 0.6948, 0.6648], ["C", "2i", 0.0553, 0.2486, 0.4774], ["C", "2i", 0.2491, 0.3971, 0.2025], ["C", "2i", 0.4034, 0.8901, 0.1436], ["O", "2i", 0.0041, 0.3625, 0.5698], ["O", "2i", 0.0197, 0.5938, 0.7878], ["O", "2i", 0.168, 0.8607, 0.6039], ["O", "2i", 0.1786, 0.7637, 0.0627], ["O", "2i", 0.3096, 0.0867, 0.8662], ["O", "2i", 0.3356, 0.326, 0.1064], ["O", "2i", 0.3201, 0.2356, 0.4679], ["O", "2i", 0.3282, -0.0086, 0.2376], ["O", "2i", 0.4382, 0.4743, 0.2914]], "relaxed_in": "r²SCAN+U (U = 1 eV on Cr)", "starting_structure": "a calculated one from the Materials Project"}, "ground_state": {"method": "r²SCAN+U", "program": "dft", "energy_above_hull_meV_per_atom": 65}, "notes_on_the_results": {"notes": ["By their coarse meshes of k-points, the list's energies can be several meV off.", "The crystal's relaxation moved far from the starting structure.", "The magnetic order is undecided, since the lowest states are too close to rank with confidence. One of them has opposed spins and no net moment, and the values are for another.", "This is the lowest state found from 23 collinear starts. The list's distances and energies, per Cr, are from rougher runs with fewer k-points, on the structure relaxed from parallel spins. With the full k-points, and relaxed only where that promised a gain, the best other state lies 0.3 meV per Cr higher. The list leaves out further states, from +1.4 up.", "The electrons with a U may settle in several states, and this is the lowest that a search found in this cell."]}}